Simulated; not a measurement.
{"property": "core-level binding energies and their shifts (XPS)", "surface": "bare Si₀.₅Ge₀.₅(100), with buckled dimers (p(2×2))", "species": "SiH2Cl2 (dichlorosilane), after a reaction on the surface. It is split into ClH2Si (bonded to the surface's Ge) and Cl (bonded to the surface's Si). Within the adsorbate 1 Si–Cl bond opened.", "structure_from": "r²SCAN+rVV10 in our DFT code relaxed it, after a search with a learned potential. That search was for the whole adsorbate and met this product on the way, so other products may lie lower, and the barrier to it wasn't calculated. In that functional it lies at -2.03 eV from the clean slab and the free adsorbate.", "series": ["Core levels of the products of the adsorption of the chlorosilanes on bare Si₀.₅Ge₀.₅(100), with buckled dimers (p(2×2)), changing the number of Cl", "Core levels of the products of the adsorption of the disubstituted silanes, SiH2X2, on bare Si₀.₅Ge₀.₅(100), with buckled dimers (p(2×2)), changing the group X", "Core levels of the products of the adsorption of SiH2Cl2 on the bare (100) faces of group IV, changing the crystal", "Core levels of the products of the adsorption of SiH2Cl2 on Si₀.₅Ge₀.₅(100), changing how the surface is ended"], "slab": "The slab was cut from the bulk crystal, with 7 atomic layers and an H-capped back. The lowest 2 layers and their H are held. Here its cell has 29 Si, 28 Ge, 18 H and 2 Cl in all, on 1.22 nm², which makes 0.82 of the added species per nm². The alloy is one random arrangement, with each layer half Ge and every dimer Si–Ge, whereas Ge gathers at a real face.", "definition": "A binding energy is the energy that takes one electron out of that atom's core shell, with the other electrons relaxed and the nuclei held, as in the main line of an X-ray photoelectron spectrum (XPS). It counts from the clean face's vacuum level, with the substrate's own lines held where they are on the clean face, as spectra are aligned in practice. A measured spectrum counts from the sample's Fermi level, and so lies several eV lower, so it's the distances between the lines here, the substrate's included, that compare with one. A shift is this line less the other, so that a positive one is a higher binding energy. Its initial-state part is the change in the depth of the shell's Kohn–Sham level without a hole, and its final-state part is the rest, which is negative where the hole is better screened. Satellites, multiplets and vibrations are left out.", "method": "Plane-wave PAW DFT in VASP 6.6.1, in r²SCAN, HSE06 and PBEsol, all on that one structure, with a cutoff of 450 eV, real-space projectors, Gaussian smearing of 0.05 eV, a shifted 2×2 mesh, and the Coulomb kernel cut off across the vacuum. The PAW files are Si_GW, Ge_d, H and Cl_GW. Each energy is the difference of two self-consistent total energies, with and without the hole (ΔSCF). The hole is spherical and has no spin, and the rest of the core is frozen. The runs have no spin. The electron leaves the slab. Our own classical correction turns the thin slab, with a hole in every cell, into a thick solid with one hole. It treats the hole as a charge in a layered dielectric (after Komsa and Pasquarello, Phys. Rev. Lett. 110, 095505, 2013), whose permittivity is the slab's own answer to a field in r²SCAN. With a hole the bands' fillings are held, with few or no empty bands, so VASP's warnings of too few bands and of their order are expected. The energy is minimised until a step gains under 3 meV, or for at most 16 steps (twice, if those still gain over 30), in PBEsol from the ground state's orbitals, and then in each other functional from the last one's. That aims at the state which grows out of the ground state, though where the hole pulls an empty level down, electrons can drift into it. Ge's 3d shell is in the valence, so a hole in its 3p shell stands in for one in 3d. HSE06 took one point of that mesh, plus r²SCAN's change from there to the whole mesh. Charges are Bader's, from critic2, and count the hole's own. They're only a rough guide to a shift, since a hole makes its atom's basin swell, and the border between two atoms of one element moves easily. So a species' gain of Bader electrons overstates what the hole draws from the slab, most of all where its atom is bonded to the surface. A bond here is a distance within about 0.4 Å of the sum of two covalent radii. For H that is 0.3 Å, so a line's fragment may be named without an H that bridges to the surface.", "scale": "The calculation gives only differences, so each functional is made to match one measured line of each element, which no shift depends on: Si 2p3/2 at 107.1 eV in SiH4 gas (our estimate from the 107.3 eV that Ozaki et al., 2016 give for Si 2p, which we take for the doublet's centre); Cl 2p3/2 at 207.39 eV in HCl gas (as given by Beach, 1985); Ge 3d5/2 at 36.85 eV in GeH4 gas (our estimate from the unresolved doublet's 36.9 eV in Perry and Jolly, 1973, on a later calibration).", "known_errors": "Our lab check was on bare and ended faces of Si, Ge, diamond and SiC, small organic molecules on Si and Ge, and bare III–V faces. r²SCAN missed 31 measured shifts between two lines of one element in one sample by 0.12 eV on average, or 25% of their mean size (HSE06 by 0.12 eV and PBEsol by 0.14 eV), and by 0.6 at most, and had the right sign in 24 of the 25 of 0.2 eV or more. It missed 6 distances between lines of unlike elements by 0.17 eV on average, or 0.06% (HSE06 by 0.16 eV and PBEsol by 0.24 eV), and by 0.3 at most. In a change of those from one species or surface to another it missed by 0.23 eV, or 25% of the changes' mean size. That met our own marks. It had no case like this one, with such a species on this sort of substrate, so these values' errors may be larger. On the molecules by which we chose the PAW files, r²SCAN's shifts differed on average from those of all-electron PySCF, whose whole core relaxes, by 0.18 eV for Si (7%; 6 molecules; 0.11 eV in the final-state part alone), 0.09 eV for Cl (3%; 7 molecules; 0.03 eV in the final-state part alone) and 0.04 eV for Ge (1%; 5 molecules; 0.10 eV in the final-state part alone). In tests on a few insulators and semiconductors, a line moved by 0.03 eV on average and 0.16 at most with the holes twice as far apart, at the same coverage (21 holes, in PBEsol); by 0.03 eV on average and 0.10 at most with a thicker slab (9 holes, in PBEsol); by 0.01 eV on average and 0.08 at most with a finer k-mesh (15 holes, in PBEsol); by 0.03 eV on average and 0.13 at most with a cutoff of 600 eV and exact projectors (9 holes, in r²SCAN). Between our thin slabs of one compound, the distance of the substrate's own lines from each other varies by up to about 0.4 eV (0.7 in SrTiO₃). No shift of a surface species from a free molecule was checked against measurements, and such a one also has the error of the face's vacuum level. The lines are for this coverage, and include the field of the species in the other cells. In three PBEsol tests outside metals, a quarter of the coverage moved a line by 0.14 to 0.37 eV, or 14 to 27% of the species' change to the vacuum level. A line also depends on its structure: bonds 0.02 Å shorter moved one molecule's Hf 4f by 0.22 eV.", "substrate": {"about": "Its own lines are of a hole on one atom near the clean slab's middle, which is only 4 Å under its outermost atoms, moved by their initial-state shifts to the mean of that element's atoms there.", "binding_energy_eV": {"Si 2p3/2": {"r²SCAN": 104.21, "HSE06": 104.23, "PBEsol": 104.29}, "Ge 3d5/2": {"r²SCAN": 33.92, "HSE06": 33.94, "PBEsol": 33.93}}, "standard_deviation_of_those_atoms'_levels_in_r²SCAN_eV": {"Si": 0.13, "Ge": 0.08}, "electronic_permittivity_in_the_slab's_middle_in_r²SCAN": 13.7, "change_of_the_vacuum_level_from_the_clean_face's_in_r²SCAN_eV": 0.04}, "lines": [{"line": "Si 2p3/2", "atom": "Si1", "which_is": "Si in ClH2Si, bonded to 2 H and Cl, and to Ge of the surface", "atoms_like_it_with_itself": 1, "bond_lengths_ang": {"H": [1.48, 1.48], "Cl": [2.08], "surface Ge": [2.37]}, "height_over_the_clean_face's_outermost_heavy_atom_ang": 1.7, "binding_energy_eV": {"r²SCAN": 105.95, "HSE06": 105.96, "PBEsol": 105.83}, "shifts": [{"from": "the substrate's own line", "eV": {"r²SCAN": 1.74, "HSE06": 1.74, "PBEsol": 1.54}, "initial-state_part_in_r²SCAN_eV": 0.64, "final-state_part_in_r²SCAN_eV": 1.1}, {"from": "free SiH2Cl2's Si bonded to 2 H and 2 Cl", "eV": {"r²SCAN": -2.9, "HSE06": -2.92, "PBEsol": -2.91}, "initial-state_part_in_r²SCAN_eV": -0.54, "final-state_part_in_r²SCAN_eV": -2.36}], "in_r²SCAN": {"bader_charge_without_and_with_the_hole_e": [2.12, 1.26], "species'_gain_of_bader_electrons_with_the_hole": 0.74, "correction_for_the_hole's_images_already_included_eV": 2.62}}, {"line": "Cl 2p3/2", "atom": "Cl2", "which_is": "Cl, bonded to Si of the surface", "atoms_like_it_with_itself": 1, "bond_lengths_ang": {"surface Si": [2.09]}, "height_over_the_clean_face's_outermost_heavy_atom_ang": 1.5, "binding_energy_eV": {"r²SCAN": 203.94, "HSE06": 203.86, "PBEsol": 203.87}, "shifts": [{"from": "free SiH2Cl2's Cl bonded to Si", "eV": {"r²SCAN": -2.52, "HSE06": -2.57, "PBEsol": -2.59}, "initial-state_part_in_r²SCAN_eV": -0.17, "final-state_part_in_r²SCAN_eV": -2.35}], "in_r²SCAN": {"bader_charge_without_and_with_the_hole_e": [-0.76, -0.03], "species'_gain_of_bader_electrons_with_the_hole": 0.19, "correction_for_the_hole's_images_already_included_eV": 2.53}}, {"line": "Cl 2p3/2", "atom": "Cl3", "which_is": "Cl in ClH2Si, bonded to Si", "atoms_like_it_with_itself": 1, "bond_lengths_ang": {"Si": [2.08]}, "height_over_the_clean_face's_outermost_heavy_atom_ang": 1.5, "binding_energy_eV": {"r²SCAN": 204.58, "HSE06": 204.53, "PBEsol": 204.48}, "shifts": [{"from": "free SiH2Cl2's Cl bonded to Si", "eV": {"r²SCAN": -1.88, "HSE06": -1.91, "PBEsol": -1.98}, "initial-state_part_in_r²SCAN_eV": 0.08, "final-state_part_in_r²SCAN_eV": -1.96}], "in_r²SCAN": {"bader_charge_without_and_with_the_hole_e": [-0.77, -0.02], "species'_gain_of_bader_electrons_with_the_hole": 0.36, "correction_for_the_hole's_images_already_included_eV": 2.67}}, {"line": "Ge 3d5/2", "atom": "Ge4", "which_is": "surface Ge bonded to 3 Si, and to Si of the species", "atoms_like_it_with_itself": 1, "bond_lengths_ang": {"Si": [2.41, 2.42, 2.45], "species Si": [2.37]}, "height_over_the_clean_face's_outermost_heavy_atom_ang": -0.4, "binding_energy_eV": {"r²SCAN": 34.05, "HSE06": 34.11, "PBEsol": 34.06}, "shifts": [{"from": "the substrate's own line", "eV": {"r²SCAN": 0.14, "HSE06": 0.17, "PBEsol": 0.13}, "initial-state_part_in_r²SCAN_eV": 0.02, "final-state_part_in_r²SCAN_eV": 0.12}], "in_r²SCAN": {"bader_charge_without_and_with_the_hole_e": [-0.36, -1.16], "correction_for_the_hole's_images_already_included_eV": 2.33}}, {"line": "Si 2p3/2", "atom": "Si5", "which_is": "surface Si bonded to 3 Ge, and to Cl of the species", "atoms_like_it_with_itself": 1, "bond_lengths_ang": {"Ge": [2.39, 2.4, 2.45], "species Cl": [2.09]}, "height_over_the_clean_face's_outermost_heavy_atom_ang": -0.5, "binding_energy_eV": {"r²SCAN": 105.03, "HSE06": 105.07, "PBEsol": 105.04}, "shifts": [{"from": "the substrate's own line", "eV": {"r²SCAN": 0.82, "HSE06": 0.84, "PBEsol": 0.75}, "initial-state_part_in_r²SCAN_eV": 0.65, "final-state_part_in_r²SCAN_eV": 0.17}], "in_r²SCAN": {"bader_charge_without_and_with_the_hole_e": [0.92, 0.11], "correction_for_the_hole's_images_already_included_eV": 2.31}}], "agreement_of_the_functionals": {"shifts_whose_sign_they_agree_on": 6, "shifts_whose_sign_they_disagree_on": 0, "their_mean_span": "0.09 eV, or 5% of the shifts' mean size"}, "clean_face's_top_atoms'_binding_energies_in_r²SCAN_eV": ["Ge bonded to Si and 2 Ge, 0.0 Å deep: 33.40", "Si bonded to 3 Ge, 0.9 Å deep: 104.36", "Ge bonded to 2 Si and Ge, 0.0 Å deep: 33.38", "Ge bonded to 3 Si, 0.1 Å deep: 33.32", "Si bonded to Si and 2 Ge, 0.9 Å deep: 104.31", "Si bonded to 2 Si and Ge, 0.9 Å deep: 104.28", "Ge bonded to Si and 3 Ge, 1.5 Å deep: 33.81", "Si bonded to Si and 3 Ge, 1.6 Å deep: 104.17"], "structure": {"about": "In Å, with z along the outward normal. The atoms with lines are numbered, and the rest of the species and the slab's nearest atoms follow.", "cell_ang": [[11.067, 0.0, 0.0], [0.0, 11.067, 0.0], [0.0, 0.0, 23.0]], "atoms": ["Si1 0.00 0.00 0.00", "Cl2 2.95 -2.79 -0.22", "Cl3 -1.58 1.33 -0.23", "Ge4 0.75 -0.60 -2.16", "Si5 2.53 -2.29 -2.20", "H 1.04 0.69 0.80", "H -0.53 -1.17 0.73", "Ge 4.38 -1.24 -3.29", "Ge 1.53 -4.13 -3.38", "Si 1.67 1.28 -3.36", "Si -1.08 -1.48 -3.46", "Si 0.26 -2.78 -4.92", "Si -3.22 3.42 -2.60", "Ge 3.03 0.00 -4.91"]}, "run_times": ["the ground state of a slab in VASP, in PBEsol and then r²SCAN, with its answer to a field (77 atoms): 684 s on 16 vCPUs (AMD EPYC).", "the ground state of a slab in VASP, in PBEsol and then r²SCAN and then HSE06 (77 atoms): 1,150 s on 16 vCPUs (AMD EPYC).", "a core hole of a slab in VASP, in PBEsol and then r²SCAN, 5 runs (77 atoms): 322 to 441 s each on 16 vCPUs (AMD EPYC, Intel Xeon).", "a core hole of a slab in VASP, in PBEsol and then r²SCAN and then HSE06, 5 runs (77 atoms): 584 to 855 s each on 16 vCPUs (AMD EPYC, Intel Xeon)."]}